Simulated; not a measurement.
{"formula": "C8H8Cl2CoN2S2", "space_group": "C2/c", "property": "magnetic ground state among collinear orders", "method": {"name": "r²SCAN+rVV10", "program": "dft", "known_error": "On insulators without a U in our tests, it told rightly whether a magnet has a net moment or is an antiferromagnet in 124 of 135, missed measured ordered moments by 0.4 μB on average, and gave an order to 9 of 22 that really have none. Its competing phases and elements may have used one too. Put on one zero, their energies agreed within 0.13 meV per atom in nine of ten, but about one magnetic run in fifty ended in another state."}, "notes": ["The moments are spins alone, and a site's is that within a sphere whose radius is about 0.4 of its atom's shortest bond.", "Without a U, the gap in r²SCAN+rVV10 of a compound with moments on an open d shell can be several times too narrow."], "caution": "Some of these results are doubtful; see the notes after them.", "values": {"magnetic_order": "ferromagnetic", "kind_of_order_is_decided_in_this_method": false, "net_moment_μB_per_formula_unit": 3.0, "magnetisation_T": 0.12, "site_moments_μB": {"Co": 2.38, "S": 0.03, "Cl": 0.08}, "list_of_orders": [{"order": "spins opposed in all of the Co–Co pairs at 5.31 Å and half at 6.80 Å", "energy_meV_per_magnetic_atom": -1.0}, {"order": "spins opposed in half of the Co–Co pairs at 5.31 Å and half at 6.80 Å", "energy_meV_per_magnetic_atom": -0.7}, {"order": "spins opposed in half of the Co–Co pairs at 5.31 Å and none at 6.80 Å", "energy_meV_per_magnetic_atom": -0.6}, {"order": "spins opposed in all of the Co–Co pairs at 5.31 Å and all at 6.80 Å", "energy_meV_per_magnetic_atom": -0.4}, {"order": "parallel spins", "energy_meV_per_magnetic_atom": 0}]}, "structure": {"cell": {"a": 10.34, "b": 15.389, "c": 7.285, "beta": 102.85}, "sites": [["N", "8f", 0.2458, 0.1592, 0.1316], ["H", "4e", 0, 0.3266, 0.25], ["H", "4e", 0, 0.6482, 0.25], ["H", "8f", 0.1572, 0.1892, 0.0828], ["H", "8f", 0.2004, 0.4063, 0.41], ["H", "8f", 0.1906, 0.3122, 0.7577], ["Co", "4e", 0, 0.8744, 0.25], ["C", "4e", 0, 0.3969, 0.25], ["C", "4e", 0, 0.5778, 0.25], ["C", "8f", 0.1123, 0.4417, 0.3409], ["C", "8f", 0.1142, 0.4674, 0.838], ["C", "8f", 0.2369, 0.4206, 0.9246], ["S", "8f", 0.1487, 0.0284, 0.907], ["Cl", "8f", 0.0762, 0.2123, 0.5499]], "relaxed_in": "r²SCAN+rVV10", "starting_structure": "a measured one from the Crystallography Open Database"}, "ground_state": {"method": "r²SCAN+rVV10", "program": "dft", "energy_above_hull_meV_per_atom": 228}, "notes_on_the_results": {"notes": ["By their coarse meshes of k-points, the list's energies can be several meV off.", "Its volume ends 5% smaller than in the measured structure from which it began. The calculation leaves out thermal and zero-point expansion.", "The magnetic order is undecided, since the lowest states are too close to rank with confidence. One of them has opposed spins and no net moment, and the values are for another.", "No state is clearly lower than this one, of those found from ten collinear starts. The list's distances and energies, per Co, are from rougher runs with fewer k-points, on the structure relaxed from parallel spins. With the full k-points, and relaxed only where that promised a gain, the best other state lies 0.7 meV per Co lower. That is so slight that parallel spins are shown by convention. The gap depends on the order: in r²SCAN+rVV10 and on the same k-points, another state, with opposed spins and no net moment, has a gap that is 0.05 eV wider. In the rougher runs, an opposed order at −0.3 meV per Co has a gap in r²SCAN+rVV10 that is 0.12 eV wider than parallel spins'. The list leaves out further states, from −0.3 up."]}}